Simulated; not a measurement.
{"formula": "BaUTiO6", "space_group": "P2_1/c", "property": "electric field gradients and quadrupole couplings", "method": {"name": "r²SCAN", "program": "dft", "known_error": "In our tests on 74 crystals, 83 quadrupole couplings of various elements lay typically 10% from the measured ones, and within 25% four times in five, though small ones can be far off."}, "notes": ["The gradients are for atoms at rest. Vzz is the tensor's principal value of largest size. A coupling is the size of eQVzz/h, for the isotope's tabulated quadrupole moment Q (Stone, IAEA, INDC(NDS)-0833, 2021). A site's number counts its element's sites in the structure's order. The gradients are calculated with harder PAW data than usual, which can change the gradients at elements other than U by about a tenth.", "Spin–orbit coupling is left out, which can move the gradients at and beside U. In our tests it moved some heavy elements' by next to nothing, and Bi's in Bi₂Se₃ by over half.", "The remaining notes are on the crystal's structure and ground state.", "Where empty 5f levels set the gap, that in r²SCAN can be far narrower than a hybrid functional's, and we haven't tested it against measurement.", "With spin–orbit coupling a gap in r²SCAN is usually too narrow, so it needn't be nearer the real one than the gap without."], "caution": "The crystal's structure or ground state is in some doubt; see the notes after the results.", "structure": {"cell": {"a": 6.489, "b": 8.605, "c": 10.25, "beta": 103.37}, "sites": [["Ba", "4e", 0.0374, 0.2335, 0.3418], ["U", "4e", 0.4764, 0.0178, 0.178], ["Ti", "4e", 0.3857, 0.6515, 0.951], ["O", "4e", 0.1214, 0.6613, 0.9475], ["O", "4e", 0.1861, 0.0418, 0.1271], ["O", "4e", 0.2332, 0.0099, 0.7635], ["O", "4e", 0.4169, 0.7151, 0.7774], ["O", "4e", 0.4266, 0.0612, 0.3875], ["O", "4e", 0.4903, 0.1509, 0.9868]], "relaxed_in": "r²SCAN", "starting_structure": "a measured one from the Crystallography Open Database"}, "values": {"sites": {"Ba": {"Vzz_1e21_V_per_m2": -8.73, "asymmetry": 0.08, "isotope": "137Ba", "quadrupole_coupling_size_MHz": 49.8, "highest_NQR_line_MHz": 24.9}, "U": {"Vzz_1e21_V_per_m2": 78.1, "asymmetry": 0.47, "Vzz_axis": "towards a neighbouring O"}, "Ti": {"Vzz_1e21_V_per_m2": 2.01, "asymmetry": 0.62, "isotope": "49Ti", "quadrupole_coupling_size_MHz": 12.0, "highest_NQR_line_MHz": 2.46}, "O1": {"Vzz_1e21_V_per_m2": -1.42, "asymmetry": 0.5, "isotope": "17O", "quadrupole_coupling_size_MHz": 0.876, "highest_NQR_line_MHz": 0.252}, "O2": {"Vzz_1e21_V_per_m2": 1.23, "asymmetry": 0.76, "isotope": "17O", "quadrupole_coupling_size_MHz": 0.763, "highest_NQR_line_MHz": 0.21}, "O3": {"Vzz_1e21_V_per_m2": 1.51, "asymmetry": 0.39, "isotope": "17O", "quadrupole_coupling_size_MHz": 0.935, "highest_NQR_line_MHz": 0.273}, "O4": {"Vzz_1e21_V_per_m2": -2.1, "asymmetry": 0.66, "isotope": "17O", "quadrupole_coupling_size_MHz": 1.3, "highest_NQR_line_MHz": 0.364}, "O5": {"Vzz_1e21_V_per_m2": -1.44, "asymmetry": 0.73, "isotope": "17O", "quadrupole_coupling_size_MHz": 0.891, "highest_NQR_line_MHz": 0.246}, "O6": {"Vzz_1e21_V_per_m2": -2.22, "asymmetry": 0.42, "isotope": "17O", "quadrupole_coupling_size_MHz": 1.37, "highest_NQR_line_MHz": 0.399}}}, "ground_state": {"method": "r²SCAN", "program": "dft", "energy_above_hull_meV_per_atom": 0, "magnetic_order": "none"}, "notes_on_the_results": {"notes": ["The remaining notes are on the crystal's structure and ground state.", "The ground state's band edges weren't searched for again with spin–orbit coupling, so its gap with that may be too wide."]}, "run_times": {"this_property": ["r²SCAN single point with electric field gradients (36 atoms, 72 k-points, 800 eV cutoff): 67 s on 16 vCPUs (AMD EPYC)."]}}